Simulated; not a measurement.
{"formula": "GdNbO4", "space_group": "C2/c", "property": "dielectric response", "method": {"name": "PBEsol perturbation theory, at 0 K, in its magnetic order", "program": "dft", "known_error": "In our tests of PBEsol on magnetic insulators, nearly all with a U, the electronic permittivity was typically 17% above the measured one (17 crystals, whose mean errors ran from 5 to 40%), and the static one typically 15% off, mostly too high, and at worst by about 43% (19, many measured at room temperature)."}, "notes": ["The indices and the reflectance, at normal incidence, hold well below the gap and above the vibrations, and the polarisability is by Clausius and Mossotti's relation. A single permittivity is a mean over directions, and the single index and the reflectance follow from the mean electronic permittivity. The principal indices are listed lowest first, and the birefringence is their spread.", "Tensors have x along a and y in the plane of a and b, and a Born tensor is that of the atom at its site's listed position, with a row for each direction of the field. An element's sites are numbered in the structure's order.", "The listed frequencies are harmonic, at Γ and transverse, with each degenerate set given once. Stability away from Γ wasn't calculated.", "The remaining notes are on the crystal's structure and ground state.", "In a wide-gap oxide of Ti, V, Nb, Ta, Mo or W, the gap in r²SCAN is typically 0 to 15% below the measured edge of absorption, by our tests.", "r²SCAN can choose the wrong magnetic order, or give one to a crystal that really has none."], "values": {"static_permittivity": 21.8, "electronic_permittivity": 5.15, "ionic_permittivity": 16.7, "refractive_index": 2.27, "principal_refractive_indices": [2.22, 2.232, 2.352], "birefringence": 0.132, "reflectance_below_the_gap": 0.151, "electronic_polarisability_Å3_per_formula_unit": 10.3, "static_permittivity_tensor": [[27.4, 0, -8.1], [0, 15.0, 0], [-8.1, 0, 23.1]], "electronic_permittivity_tensor": [[5.32, 0, -0.27], [0, 4.93, 0], [-0.27, 0, 5.2]], "born_charges_e": [{"site": "Gd", "mean": 4.44, "tensor": [[4.68, 0, -0.02], [0, 4.11, 0], [0.47, 0, 4.52]]}, {"site": "Nb", "mean": 5.62, "tensor": [[5.85, 0, -0.72], [0, 5.37, 0], [-1.28, 0, 5.64]]}, {"site": "O1", "mean": -2.51, "tensor": [[-3.43, 1.05, 0.39], [1.0, -2.59, -0.63], [0.43, -0.56, -1.51]]}, {"site": "O2", "mean": -2.52, "tensor": [[-1.83, 0.09, -0.02], [0.01, -2.15, -0.64], [-0.03, -0.66, -3.57]]}], "infrared_active_frequencies_cm-1": [148, 152, 168, 180, 200, 241, 269, 323, 368, 422, 518, 558, 612, 642, 769], "permittivity_that_each_adds": [6.87, 0.46, 2.3, 0.34, 0.54, 1.54, 0.14, 0.76, 0.51, 0.6, 0.06, 1.19, 0.51, 0.84, 0.05], "other_optical_frequencies_cm-1": [113, 118, 125, 180, 189, 218, 229, 307, 317, 322, 361, 403, 417, 446, 633, 651, 678, 791], "highest_polar_longitudinal_frequency_cm-1": 818}, "structure": {"cell": {"a": 7.151, "b": 11.12, "c": 5.127, "beta": 131.62}, "sites": [["Gd", "4e", 0, 0.1286, 0.25], ["Nb", "4e", 0, 0.6072, 0.25], ["O", "8f", 0.1571, 0.2909, 0.6611], ["O", "8f", 0.2444, 0.4674, 0.1968]], "relaxed_in": "r²SCAN", "starting_structure": "a calculated one from the Materials Project"}, "ground_state": {"method": "r²SCAN", "program": "dft", "energy_above_hull_meV_per_atom": 0, "magnetic_order": "antiferromagnetic"}, "notes_on_the_results": {"notes": ["Perturbation theory here doesn't take r²SCAN with spin, so the crystal was relaxed again in PBEsol. These results are for that crystal, and the structure that is given is the one from which it began. The new cell is 2.1% smaller, and its gap on the k-mesh is 3.44 eV.", "Of the 16.7 that the ions add to the mean permittivity, 6.87 comes from the vibration at 148 cm⁻¹ (kinetic energy 82% O), 2.30 from that at 168 cm⁻¹ (86% O and 13% Gd) and 1.54 from that at 241 cm⁻¹ (90% O). The polar vibrations' mean frequency, weighted by what each adds and taken over inverse squares, is 185 cm⁻¹.", "The lowest optical vibration's kinetic energy is 83% Gd and 14% Nb, and the highest one's 95% O.", "The structure's symmetry forbids piezoelectricity."]}, "run_times": {"this_property": ["PBEsol single point (12 atoms, 60 k-points, spin-polarised): 20 s on 4 vCPUs (AMD EPYC).", "PBEsol single point (12 atoms, 288 k-points, spin-polarised): 23 s on 16 vCPUs (AMD EPYC).", "PBEsol relaxation (12 atoms, 60 k-points, spin-polarised, 11 steps): 2.6 min on 4 vCPUs (AMD EPYC).", "PBEsol single point with band energies, 3 runs (12 atoms, 288 k-points, spin-polarised): from 22 s (bands at 17 k-points) to 42 s (bands at 111 k-points) on 16 vCPUs (AMD EPYC), summing to 97 s.", "PBEsol DFPT Γ-point phonons, permittivity and Born charges with their ground state (12 atoms, 60 k-points, 72-point k-mesh for the field's response in a reduced basis, spin-polarised): 2.6 min on 16 vCPUs (AMD EPYC).", "Together these used 86 vCPU-minutes."]}}